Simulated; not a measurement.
{"formula": "Cs2GaH3P4O14", "space_group": "P2_1/c", "property": "Bader charges", "method": {"name": "r²SCAN, with Bader's analysis of the density", "program": "our DFT code", "known_error": "In our tests on over 100 crystals, our DFT code's and VASP's mean charges of an element differed by 0.01 e in the median, and by about 0.3 e at most, in perchlorates, where our DFT code's match a calculation with all the electrons."}, "notes": ["Sites are numbered by element in the order of the structure's list, and are given only where an element's atoms differ by 0.05 e or more.", "A Bader charge is not an oxidation state: in a salt it's usually smaller, and in an alloy it also counts how the atoms share the space.", "Our own script averages the atoms' charges, and gives any maximum of the density on a bond between two like atoms of a non-metal or metalloid to those atoms.", "The remaining notes are on the crystal's structure and ground state.", "The gap in r²SCAN is typically 20 to 30% too narrow, by our tests."], "structure": {"cell": {"a": 5.089, "b": 7.976, "c": 17.003, "beta": 100.11}, "sites": [["Cs", "4e", 0.0214, 0.0936, 0.6356], ["Ga", "2a", 0, 0, 0], ["H", "2d", 0.5, 0, 0.5], ["H", "4e", 0.3443, 0.6869, 0.2321], ["P", "4e", 0.3364, 0.5671, 0.6746], ["P", "4e", 0.4683, 0.2241, 0.958], ["O", "4e", 0.1254, 0.0213, 0.1159], ["O", "4e", 0.2085, 0.7273, 0.7064], ["O", "4e", 0.2, 0.2055, 0.9841], ["O", "4e", 0.3032, 0.6409, 0.4864], ["O", "4e", 0.4382, 0.1395, 0.8714], ["O", "4e", 0.4726, 0.0374, 0.2424], ["O", "4e", 0.474, 0.5899, 0.0545]], "relaxed_in": "r²SCAN", "starting_structure": "a measured one from the Crystallography Open Database"}, "values": {"mean_charges_e": {"Cs": 0.93, "Ga": 2.13, "H": 0.67, "P": 3.88, "O": -1.54}, "charges_of_unlike_sites_e": {"O1": -1.53, "O2": -1.49, "O3": -1.53, "O4": -1.53, "O5": -1.61, "O6": -1.55, "O7": -1.52}, "mean_basin_volumes_Å3": {"Cs": 37.4, "Ga": 6.7, "H": 1.2, "P": 2.8, "O": 16.8}}, "ground_state": {"method": "r²SCAN", "program": "our DFT code", "energy_above_hull_meV_per_atom": 0, "magnetic_order": "none"}, "notes_on_the_results": {"notes": ["The basins leave out 2% of the cell, where the density is under 0.001 electrons per bohr³."]}, "run_times": {"this_property": ["Our DFT code, r²SCAN single point with Bader charges (48 atoms, 64 k-points): 43 s on 16 vCPUs (AMD EPYC)."]}}